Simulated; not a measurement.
{"formula": "Sr2Ca2Mg", "space_group": "I4/mmm", "property": "phonon-limited electrical resistivity", "method": {"name": "Harmonic phonons and their coupling to the electrons by linear response in r²SCAN, without spin–orbit coupling, and then the Boltzmann equation, whose result our own script scales to the converged plasma energy", "program": "dft", "known_error": "In our tests it gave 0.35 to 1.6 times the measured resistivities of 37 compounds, and typically 0.85 times."}, "notes": ["Sr and Ca are ordered here on sites with like surroundings, over which a real sample may mix them at random. The resistivity is the ordered model's. Scattering by disorder is left out, and can far outweigh the phonons', so the disordered alloy's may be many times higher.", "The mesh of phonons stands for a supercell 13 Å wide. The electrons' smearing of 0.4 eV, with which the phonons were calculated, can hide a weak charge-density wave. For the sums over the Fermi surface, the phonons and their coupling were interpolated onto a much denser mesh.", "The resistivity that is given without an axis is the inverse of the conductivity's mean over directions, the mean free path is a mean too, and the plasma energy a root mean square.", "In our tests on 20 superconductors, λ in r²SCAN was typically 1.5 times the value inferred from experiment."], "caution": "Some of these results are doubtful; see the notes after them.", "structure": {"cell": {"a": 4.169, "c": 24.983}, "sites": [["Sr", "4e", 0, 0, 0.4163], ["Ca", "4e", 0, 0, 0.1988], ["Mg", "2a", 0, 0, 0]], "relaxed_in": "r²SCAN", "starting_structure": "a calculated one from the Alexandria database"}, "values": {"resistivity_300K_microohm_cm": 22, "resistivity_by_axis_300K_microohm_cm": {"a": 22, "c": 23}, "resistivity_rise_300K_percent_per_K": 0.35, "resistivity_77K_microohm_cm": 4.4, "resistivity_of_8nm_wire_along_best_of_three_axes_300K_microohm_cm": 35, "current_weighted_mean_free_path_300K_nm": 8.8, "drude_lifetime_300K_fs": 17, "electronic_thermal_conductivity_by_wiedemann_franz_300K_W_per_m_K": 33, "plasma_energy_eV": 3.6, "plasma_energy_by_axis_eV": {"a": 3.7, "c": 3.6}, "root_mean_square_fermi_speed_1e6_m_per_s": 0.42, "states_of_both_spins_at_fermi_level_per_eV_per_atom": 1.25, "electron_phonon_coupling_lambda": 0.25, "transport_electron_phonon_coupling": 0.26, "phonon_energy_below_which_half_of_the_transport_coupling_lies_meV": 11, "phonon_energy_below_which_half_of_the_resistivity_at_77K_lies_meV": 8.9}, "ground_state": {"method": "r²SCAN", "program": "dft", "energy_above_hull_meV_per_atom": 40, "magnetic_order": "none"}, "notes_on_the_results": {"notes": ["In μΩ cm, the resistivity is 1207 times the transport coupling, λ_tr, over the square of the plasma energy in eV, times 0.98 for how fully 300 K excites the phonons, and times 0.94 for the rest: the current favours the states that scatter least, and the bands change within kT of the Fermi level. The rise with temperature and the value at 77 K are by Ziman's formula, which at 77 K lay 10 to 80% above the full Boltzmann equation in our tests.", "The wire is a square one along a, the best of three directions at right angles, whose walls scatter every electron diffusely. Wires in other directions may differ: in our two tests on cubic metals, they gave up to 7% more in NiAl, and about twice as much in ReO₃.", "The mean free path isn't scaled to the converged plasma energy, and its convergence with the mesh for the Fermi surface wasn't checked. With an eighth of the points on the mesh for the Fermi surface, the resistivity comes out within 1%, and the wire's differs by under 1%. The full mesh's density of states is within 3% of the converged one. The phonons' own mesh wasn't refined. The phonons were calculated directly at none of the wavevectors that would double the primitive cell, so an instability there could be missed."]}, "run_times": {"this_property": ["r²SCAN single point (5 atoms, 49 k-points): 7 s on 4 vCPUs (Intel Xeon).", "r²SCAN relaxation (5 atoms, 243 k-points, 6 steps): 25 s on 4 vCPUs (Intel Xeon).", "r²SCAN relaxation (5 atoms, 400 k-points, 5 steps): 10 s on 16 vCPUs (Intel Xeon).", "r²SCAN DFPT electron–phonon coupling with its ground state, Boltzmann resistivity and Eliashberg equations (5 atoms, 243 k-points, 9-point q-mesh, 4,608-point fine k- and q-mesh): 45 min on 16 vCPUs (Intel Xeon).", "Together these used 12 vCPU-hours."]}}